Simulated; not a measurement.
{"formula": "SrSc4Te6", "space_group": "Cmcm", "property": "plasma frequency and Fermi velocity", "method": {"name": "r²SCAN+rVV10", "program": "The DFT code and BoltzTraP2 26.3.1", "known_error": "In our tests on 28 metals, its plasma frequencies missed the measured ones by 13% in the median and were mostly too high, most of all in the magnets Fe and FeSn, at 1.7 and 2.6 times the measured."}, "notes": ["BoltzTraP2 interpolated the bands from 1134 irreducible k-points. The sums over the Fermi surface are at 300 K, without spin–orbit coupling. The plasma frequency is Drude's, unscreened. All electrons are taken to have one mean free path λ, which isn't calculated. Correlations that make electrons heavier are left out."], "structure": {"cell": {"a": 4.208, "b": 13.749, "c": 21.651}, "sites": [["Sr", "4c", 0, 0.1577, 0.25], ["Sc", "8f", 0, 0.0924, 0.6255], ["Sc", "8f", 0, 0.3595, 0.5371], ["Te", "4a", 0, 0, 0], ["Te", "4c", 0, 0.8373, 0.25], ["Te", "8f", 0, 0.2692, 0.0864], ["Te", "8f", 0, 0.4555, 0.6562]], "relaxed_in": "r²SCAN+rVV10", "starting_structure": "a calculated one from the Alexandria database"}, "values": {"plasma_frequency_eV": 2.19, "rms_fermi_velocity_1e5_m_per_s": 3.22, "resistivity_times_mean_free_path_1e-16_ohm_m2": 35.2, "lowest_plasma_frequency_eV": 0.67, "highest_plasma_frequency_eV": 2.76, "resistivity_times_mean_free_path_along_best_axis_1e-16_ohm_m2": 23.4, "resistivity_times_mean_free_path_along_worst_axis_1e-16_ohm_m2": 240}, "ground_state": {"method": "r²SCAN+rVV10", "program": "dft", "energy_above_hull_meV_per_atom": 59, "magnetic_order": "none"}, "notes_on_the_results": {"notes": ["The plasma frequency is 2.76 eV along a, 2.53 along b and 0.67 along c, with a root mean square of 2.19. On their own k-mesh, these sums have 0.50 states per eV and atom at the Fermi level.", "The resistivity times λ is 23.4 × 10⁻¹⁶ Ω m² along a, 26.0 along b and 240 along c, with a harmonic mean of 35.2."]}, "run_times": {"this_property": ["r²SCAN+rVV10 single point with band energies, 10 runs (22 atoms, 80 k-points): from 36 s (bands at 44 k-points) to 3.2 min (bands at 482 k-points) on 16 vCPUs, summing to 20 min.", "BoltzTraP2, band interpolation and Boltzmann transport, 5 runs (22 atoms, 8 bands): from 2 s (88 irreducible k-points) to 6 s (1,134 irreducible k-points) on 4 vCPUs (AMD EPYC), summing to 16 s.", "Together these used 5.4 vCPU-hours."]}}